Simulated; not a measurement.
{"formula": "ScHfB4", "space_group": "P6/mmm", "property": "relaxed structure and formation energy", "method": {"name": "r²SCAN", "program": "dft", "known_error": "On alloys and other crystals with few anions or none in our tests, it missed measured formation enthalpies by 0.05 eV per atom and volumes by 1.5% on average. Its competing phases and elements may have used one too. Put on one zero, their energies agreed within 0.13 meV per atom in nine of ten, but about one magnetic run in fifty ended in another state."}, "notes": ["A learned potential took the relaxation's first steps, and DFT finished it. No distortion of lower symmetry was looked for, except any that an order of spins or orbitals brings, so the crystal may be unstable against one.", "The values with spin–orbit coupling rest on a further run, with no atom moved. All the others leave it out.", "The hull is built from a list of measured and predicted phases of these elements, in the same method. Most of those were relaxed by a learned potential and then loosely by DFT, which in a few left the potential's cell as it was.", "In our tests the cohesive energies of 22 transition metals missed by 0.4 eV per atom on average, and a compound carries its elements' errors in proportion.", "The states at the Fermi level are averaged over about 0.1 eV.", "The formation energy is relative to hcp Sc (ferromagnetic in r²SCAN, unlike the real metal; the moments lower that metal by about 40 meV per Sc atom), hcp Hf and α-rhombohedral B."], "values": {"formation_energy_eV_per_atom": -0.997, "energy_above_hull_meV_per_atom": 5, "cohesive_energy_eV_per_atom": 6.86, "band_gap_eV": 0.0, "states_at_fermi_level_per_eV_per_atom": 0.21, "unenhanced_sommerfeld_coefficient_mJ_per_K2_per_mol_of_atoms": 0.5, "density_g_per_cm3": 7.41, "volume_Å3_per_atom": 9.96, "magnetic_order": "none", "formation_energy_with_spin_orbit_eV_per_atom": -0.997, "band_gap_with_spin_orbit_eV": 0.0, "states_at_fermi_level_with_spin_orbit_per_eV_per_atom": 0.21, "dimensions_of_bonding": 3, "is_polar": false, "nearest_neighbours_Å": {"B–B": 1.81, "Hf–B": 2.51, "Sc–B": 2.53}, "neighbours": {"Sc": "12 B at 2.53 Å, 6 Sc at 3.14 Å and 2 Hf at 3.51 Å", "Hf": "12 B at 2.51 Å, 6 Hf at 3.14 Å and 2 Sc at 3.51 Å", "B": "3 B at 1.81 Å, 3 Hf at 2.51 Å and 3 Sc at 2.53 Å"}, "lowest_mixture_of_other_formulas": [{"formula": "Sc2HfB6", "space_group": "P6/mmm", "share_of_atoms": 0.5, "formation_energy_eV_per_atom": -0.969, "structure_is_from": "Alexandria"}, {"formula": "ScHf2B6", "space_group": "P6/mmm", "share_of_atoms": 0.5, "formation_energy_eV_per_atom": -1.035, "structure_is_from": "Alexandria"}], "energy_above_that_mixture_meV_per_atom": 5}, "structure": {"cell": {"a": 3.137, "c": 7.014}, "sites": [["Sc", "1a", 0, 0, 0], ["Hf", "1b", 0, 0, 0.5], ["B", "4h", "1/3", "2/3", 0.2519]], "relaxed_in": "r²SCAN", "before_relaxation": {"source": "a calculated one, made by putting other elements into a structure from the Materials Project or the Crystallography Open Database and relaxing it with the learned potential PET-OMat", "space_group": "P6/mmm", "cell": {"a": 3.143, "c": 7.011}, "sites": [["Sc", "1a", 0, 0, 0], ["Hf", "1b", 0, 0, 0.5], ["B", "4h", "1/3", "2/3", 0.2506]]}}, "notes_on_the_results": {"notes": ["Another structure of this formula, one from OQMD in space group Immm, lies 5 meV per atom below the crystal. That structure has a formation energy of −1.003 eV per atom and 9.9 Å³ per atom, and is listed with 6 atoms in its primitive cell. On its own mesh of k-points, that structure's gap is zero in r²SCAN.", "No lower state came from starting with parallel spins."]}, "run_times": {"relaxation_and_ground_state": ["The learned potential PET-MAD, first guess at the structure, which DFT may not use (6 atoms): 12 s on 4 vCPUs (AMD EPYC).", "r²SCAN single point, 5 runs (6 atoms): from 6 s (605 k-points, light settings) to 8 s (1,792 k-points) on 4 vCPUs (AMD EPYC), summing to 35 s.", "r²SCAN relaxation, 2 runs (6 atoms): 11 s (864 k-points, 7 steps) and 13 s (1,792 k-points, 4 steps) on 4 vCPUs (AMD EPYC).", "r²SCAN single point with band energies (6 atoms, 882 k-points, bands at 300 k-points): 11 s on 4 vCPUs (AMD EPYC).", "r²SCAN single point with density of states (6 atoms, 324 k-points, 2,592-point k-mesh for the density of states): 9 s on 4 vCPUs (AMD EPYC).", "r²SCAN+SOC single point with density of states (6 atoms, 324 k-points, 2,592-point k-mesh for the density of states): 9 s on 16 vCPUs (AMD EPYC).", "Together these used 8.5 vCPU-minutes."]}}